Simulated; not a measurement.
{"formula": "Si", "space_group": "Fd-3m", "property": "point defect", "of": {"defect": "Y on Si's site"}, "method": {"name": "r²SCAN supercell at one k-point, searched from several starting structures in PBEsol, corrected for its size, and set against HSE06's band edges, with the energies from a larger supercell of 256 atoms", "program": "VASP 6.6.1, with our DFT code for the band edges and the permittivity, and pydefect 0.10.1 for the correction", "known_error": "This sort of defect wasn't checked systematically, but donors' levels deeper than 0.1 eV were 0.4 eV from measured ones on average, and anion vacancies' 0.6 eV; formation energies were 0.5 eV off for Schottky and Frenkel pairs, nearly all in halides, and a like calculation of neutral oxygen vacancies was 0.8 eV off; those tests had no larger supercell. None of our checks against measurement used the larger supercell that is used here, or its k-point."}, "notes": ["Charges from +1 to −1 were calculated, in a supercell of 54 atoms whose images lie 11.5 Å apart. There, at one mean-value k-point, away from Γ, VASP relaxed ten defect structures with PBEsol, and then, with r²SCAN, the best at each charge that the defect held. A relaxation stops, often at its first step in the second functional, once it is predicted to gain under 4 meV more in the first or 8 meV in the second, and that gain is counted. One that runs out of steps may have up to 50 meV left. The size correction (after Kumagai and Oba) uses a static permittivity of 11.7."], "caution": "Some of these results are doubtful; see the notes after them.", "structure": {"origin_choice": 2, "cell": {"a": 5.444}, "sites": [["Si", "8a", 0.125, 0.125, 0.125]], "relaxed_in": "r²SCAN", "starting_structure": "a measured one from the Crystallography Open Database"}, "values": {"host_band_gap_eV": 1.15, "stable_charges": [1, 0, -1], "transition_levels": [{"charges": "+1/0", "above_valence_band_eV": 0.42, "below_conduction_band_eV": 0.73}, {"charges": "0/-1", "above_valence_band_eV": 0.63, "below_conduction_band_eV": 0.52}], "formation_energy_with_fermi_level_at_valence_band_top_eV": {"+1": 3.86, "0": 4.28, "-1": 4.91}, "formation_energy_with_fermi_level_in_mid_gap_eV": 4.28, "growth_for_these_energies": {"favours_the_defect": "most", "chemical_potentials_from_elements_at_0_K_eV": {"Y": -1.93, "Si": 0.0}, "in_equilibrium_with": ["solid Y₃Si₅ from our own calculations"]}, "unpaired_electrons": {"+1": 0, "0": 1, "-1": 0}}, "ground_state": {"method": "r²SCAN", "program": "our DFT code", "energy_above_hull_meV_per_atom": 0, "magnetic_order": "none"}, "notes_on_the_results": {"notes": ["Aligned by the mean electrostatic potential, HSE06's valence-band top lies 0.27 eV below r²SCAN's, and its conduction-band bottom 0.09 eV above r²SCAN's, whose gap is 0.79 eV with the supercell's settings. Unless it is said below, a deep level stays put while those edges move, so its depth changes by that edge's shift.", "With r²SCAN, VASP also relaxed the states that come within 1 eV of being stable in a larger supercell, of 256 atoms whose images lie 18.9 Å apart, and corrected them likewise. That changed their energies by +0.89 eV at +1, +0.56 eV at 0 and +0.30 eV at −1. That cell is body-centred cubic, and its one k-point, the zone's corner P, at (¼, ¼, ¼), keeps the whole symmetry of a tetrahedral site. The first cell's k-point doesn't, and so it splits degenerate levels, and can lower a defect's energy and distort it falsely. So a distortion that is described here may be partly or wholly false. The results include those changes, while the structures and the energy of any state that wasn't run there are the first cell's. Counting from the valence-band top, the first cell alone gave (+1/0) at 0.75 eV; (0/−1) at 0.89 eV. A still larger cell might move (+1/0), (0/−1) and the formation energy by up to as much again, either way.", "The structure changes from the first supercell to the larger, by about 0.4 Å at a charge of 0. So the energy at such a charge is that of the new form, while any structure that is described for it is the first cell's, which a larger crystal may not have.", "At a charge of −1, it has 6 Si at 2.71 to 3.11 Å, where Si had 4 Si at 2.36 Å, and lies 1.0 Å off the site, and one Si atom has moved 1.4 Å away from the defect's site. At a charge of 0, with one unpaired electron and 50% of the atoms' spin on two Si and one Y, it has 6 Si at 2.70 to 3.17 Å, where Si had 4 Si at 2.36 Å, and lies 1.0 Å off the site, and one Si atom has moved 1.2 Å away from the defect's site. At a charge of +1, it has 8 Si at 2.70 to 3.28 Å, where Si had 4 Si at 2.36 Å, and lies 1.1 Å off the site, and 2 Si atoms have moved 0.8 Å away from the defect's site.", "No figures are given for its capture of a hole at a charge of −1, since the atoms' relaxation between the two charges was calculated only in the first supercell, whose k-point can distort them falsely.", "The supercell's shape and volume were held, and the strain around this Y reaches its images, so the formation energies may be too high or too low.", "The charge 0 is stable by only 0.11 eV, which is within this method's error, so it may not be stable at all. At a charge of +1 and 0 the larger supercell changed the energy by far more than is usual, which may come from the first cell's k-point or from a change of structure, so the energies and levels there are less sure. Only the nearest neighbours are listed, so longer bonds may be left out. Where Y has a partly filled d shell, its levels are less sure, since r²SCAN misplaces such a shell.", "The remaining notes are on the crystal's structure and ground state.", "At its size, the gap in r²SCAN is typically 20 to 40% too narrow, by our tests, and can be under half the real one."]}, "run_times": {"this_property": ["Our DFT code, r²SCAN single point (2 atoms, 6×6×6 k-mesh): 5 s on 4 vCPUs (Intel Xeon).", "Our DFT code, HSE06 single point with band energies (2 atoms, 7×7×7 k-mesh, bands at 3 k-points): 4 s on 16 vCPUs (Intel Xeon).", "Our DFT code, r²SCAN single point with band energies (2 atoms, 432 k-points, bands at 4 k-points): 5 s on 4 vCPUs (Intel Xeon).", "Our DFT code, r²SCAN DFPT Γ-point phonons, permittivity and Born charges with their ground state (2 atoms, 7×7×7 k-mesh, 12×12×12 k-mesh for the density and further k-points of its own for the field's response): 14 s on 4 vCPUs (Intel Xeon).", "pydefect, finite-size charge corrections, 12 runs: 2 to 4 s each on 4 vCPUs (AMD EPYC), summing to 38 s.", "Its runs, timed or not, include those on the perfect crystal, and any on an element, but not those behind its hull of competing phases."]}}